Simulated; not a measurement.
{"formula": "LaInTe2", "space_group": "Amm2", "property": "large polarons", "method": {"name": "r²SCAN+rVV10, by Fröhlich's model and Feynman's solution of it, from the band masses, the Born charges and the vibrations at Γ, with the response to a field in r²SCAN", "program": "dft", "known_error": "In our tests on six simple semiconductors and halides, the electrons' coupling lay within 20% of the value that follows from measurements in five (listed by Devreese, arXiv:cond-mat/0004497) and was half of it in CuCl (whose measured phonon we took from memory), and holes, edges of d or f bands and compounds of Pb, Bi or Po weren't tested."}, "notes": ["Spin–orbit coupling is left out. Where an edge is made of the levels of In or Te, other than s levels, it can change that carrier's mass severalfold, and the other values change with the mass.", "Masses are in electron masses, at the polar phonons' energy from each band edge, and α is the Fröhlich coupling. The model leaves out short-range forces, which can trap a carrier whatever its α.", "Here k is in the reciprocal vectors of the cell that is given."], "caution": "Some of these results are doubtful; see the notes after them.", "values": {"electron_frohlich_coupling": null, "electron_polaron_binding_meV": null, "electron_polaron_mass_m_e": null, "hole_frohlich_coupling": null, "hole_polaron_binding_meV": null, "hole_polaron_mass_m_e": null, "mean_longitudinal_polar_phonon_meV": null}, "structure": {"cell": {"a": 4.653, "b": 4.427, "c": 12.048}, "sites": [["La", "2a", 0, 0, 0], ["In", "2b", 0.5, 0, 0.1981], ["Te", "2a", 0, 0, 0.7104], ["Te", "2b", 0.5, 0, 0.4344]], "relaxed_in": "r²SCAN+rVV10", "starting_structure": "a calculated one from the Alexandria database"}, "ground_state": {"method": "r²SCAN+rVV10", "program": "dft", "energy_above_hull_meV_per_atom": 0, "magnetic_order": "none"}, "notes_on_the_results": {"notes": ["A polar vibration is so soft that the coupling depends on small errors in the forces. The lowest polar one lies at 13 cm⁻¹, and its kinetic energy is 75% In, 14% La and 11% Te. Adding (2.5 meV)² to the square of each vibration's energy changes the coupling by more than our limit of 8%.", "ε∞ is 19.37 and ε₀ is too large to be sure of, and 1/ε∞ − 1/ε₀, as a mean over directions, is 0.0403. The longitudinal polar modes that screen most lie between 3 and 19 meV. One mean stands for them only roughly. Of all this, only ε∞ counts as a value.", "Electrons, at the zone-boundary point k = (0, 0.5, 0.5): the conductivity mass is 0.13, and α uses ⟨√m⟩² = 0.21. Summed over the polar modes, α is 0.88, and with a mean phonon of 8 meV the length √(ħ/2mω) is 46.5 Å. The polaron is bound by 7.3 meV, and its mass is 0.16. With the band's anisotropy, the coupling is taken to add to the polaron's mass as α = 1.16 would in a round band. By direction and band, the masses run from about 0.059 to 3.2 or more, so one mass stands for them only roughly. Another valley at a point near k = (0, 0, 0.75), 0.11 eV further from the gap, is left out. None of these numbers for the electrons counts as a value, since they rest on that soft vibration.", "Holes, at a point near k = (0.5, 0, 0.8): the conductivity mass is 0.26, and α uses ⟨√m⟩² = 0.35. Summed over the polar modes, α is 1.06, and with a mean phonon of 8 meV the length √(ħ/2mω) is 36.2 Å. The polaron is bound by 8.9 meV, and its mass is 0.33. With the band's anisotropy, the coupling is taken to add to the polaron's mass as α = 1.30 would in a round band. By direction and band, the masses run from about 0.16 to 3.9 or more, so one mass stands for them only roughly. Another valley at a point near k = (0.5, 0, 0.04), 0.11 eV further from the gap, is left out. None of these numbers for the holes counts as a value, since they rest on that soft vibration.", "The lowest vibration at Γ, at 13 cm⁻¹, is too near zero to tell whether the crystal would distort.", "With so narrow a calculated gap, ε∞ and a light band's mass can be far off, and the polarons' values with them.", "The remaining notes are on the crystal's structure and ground state.", "In r²SCAN+rVV10, a gap as narrow as this crystal's is often half the real one, or less."]}, "run_times": {"this_property": ["r²SCAN+rVV10 finite-difference Γ-point phonons with their ground state, 2 runs (4 atoms): 39 s (324 k-points) and 2.0 min (1,200 k-points) on 16 vCPUs (AMD EPYC).", "r²SCAN DFPT permittivity and Born charges with their ground state (4 atoms, 324 k-points, further k-points of its own for the field's response): 35 s on 16 vCPUs (AMD EPYC).", "r²SCAN+rVV10 single point with band energies, 8 runs (4 atoms, 200 k-points): from 10 s (bands at 14 k-points) to 18 s (bands at 105 k-points) on 4 vCPUs (AMD EPYC), summing to 99 s.", "Together these used 59 vCPU-minutes."]}}